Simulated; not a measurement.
{"formula": "K5Y2Si4O13F", "space_group": "P2_1/m", "property": "band gap under pressure", "method": {"name": "r²SCAN, from cells of slightly less and more volume with the shape and atoms relaxed, at 0 K", "program": "dft", "known_error": "In our tests of r²SCAN on nine mostly stiff crystals without moments, the gap's dE/d ln V was on average 1.0 eV from the measured one and its dE/dP 7 meV per GPa, though a soft crystal's error per GPa can be many times that."}, "notes": ["The remaining notes are on the crystal's structure and ground state.", "The gap in r²SCAN is typically 20 to 30% too narrow, by our tests."], "caution": "Some of these results are doubtful; see the notes after them.", "values": {"gap_slope_with_pressure_meV_per_GPa": 67.6, "gap_slope_with_log_volume_eV": -4.43, "least_direct_gap_slope_with_log_volume_eV": -4.6, "hydrostatic_bulk_modulus_GPa": 65.5}, "structure": {"cell": {"a": 7.145, "b": 5.779, "c": 17.972, "beta": 92.45}, "sites": [["K", "2e", 0.0246, 0.25, 0.2502], ["K", "2e", 0.2932, 0.25, 0.6838], ["K", "2e", 0.2984, 0.25, 0.4949], ["K", "2e", 0.6284, 0.25, 0.8049], ["K", "2e", 0.7687, 0.25, 0.0107], ["Y", "2e", 0.0944, 0.25, 0.8691], ["Y", "2e", 0.8303, 0.25, 0.6099], ["Si", "2e", 0.2129, 0.25, 0.0766], ["Si", "2e", 0.4615, 0.25, 0.3261], ["Si", "2e", 0.5836, 0.25, 0.168], ["Si", "2e", 0.8362, 0.25, 0.4166], ["O", "2e", 0.1806, 0.25, 0.9865], ["O", "2e", 0.431, 0.25, 0.2343], ["O", "2e", 0.446, 0.25, 0.0917], ["O", "2e", 0.6891, 0.25, 0.3413], ["O", "2e", 0.7195, 0.25, 0.4921], ["O", "4f", 0.0441, 0.5161, 0.5929], ["O", "4f", 0.1268, 0.0179, 0.1126], ["O", "4f", 0.2931, 0.5173, 0.8283], ["O", "4f", 0.3739, 0.0146, 0.3558], ["F", "2e", 0.9592, 0.25, 0.742]], "relaxed_in": "r²SCAN", "starting_structure": "a calculated one from the Materials Project"}, "ground_state": {"method": "r²SCAN", "program": "dft", "energy_above_hull_meV_per_atom": 0, "band_gap_eV": 5.17, "magnetic_order": "none"}, "notes_on_the_results": {"notes": ["With 2% less and more volume (steps of 0.02 in ln V), and the shape and atoms relaxed, the pressure changes by +1.40 and −1.23 GPa, which is a bulk modulus of 65.5 GPa. Each 1% of volume changes a by 0.38%, b by 0.20% and c by 0.42%, and the angles too.", "The r²SCAN gap changes by +90 meV when squeezed and by −87 meV when stretched, so dE/d ln V is −4.43 eV and dE/dP is 67.6 meV per GPa.", "The least direct gap changes by +93 meV when squeezed and by −91 meV when stretched, so its dE/d ln V is −4.60 eV and its dE/dP is 70.2 meV per GPa.", "Its elastic constants didn't settle whether the structure is mechanically stable, and these results are for it with its symmetry kept."]}, "run_times": {"this_property": ["r²SCAN relaxation in a fixed cell, 7 runs (50 atoms, 60 k-points): from 54 s (5 steps) to 3.0 min (7 steps) on 16 vCPUs, summing to 13 min.", "r²SCAN single point with band energies, 3 runs (50 atoms, 12 k-points, bands at 25 k-points): 18 to 22 s each on 16 vCPUs (Intel Xeon), summing to 58 s.", "Together these used 3.8 vCPU-hours."]}}